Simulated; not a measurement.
{"formula": "Yb2ScTaO6", "space_group": "P2_1/c", "property": "relaxed structure and formation energy", "method": {"name": "r²SCAN", "program": "dft", "known_error": "On oxides and halides in our tests, it missed measured formation enthalpies by 0.07 eV per atom and volumes by 1% on average. Its competing phases and elements may have used any of our builds. Put on one zero, their energies agreed within 0.13 meV per atom in nine of ten, but about one magnetic run in fifty ended in another state."}, "notes": ["The values with spin–orbit coupling rest on a further run, with no atom moved. All the others leave it out.", "The hull is built from a list of measured and predicted phases of these elements, in the same method. Most of those were relaxed by a learned potential and then loosely by DFT, which in a few left the potential's cell as it was.", "In our tests the cohesive energies of 22 transition metals missed by 0.4 eV per atom on average, and a compound carries its elements' errors in proportion.", "A label such as O1 counts that element's sites, in the structure's order.", "The formation energy is relative to fcc Yb, hcp Sc (ferromagnetic in r²SCAN, unlike the real metal; the moments lower that metal by about 40 meV per Sc atom), bcc Ta and O₂ molecules.", "Our list of phases has no other structure of this formula, so none was compared.", "r²SCAN binds trivalent Yb too weakly, by about 0.6 eV for each Yb atom beyond its usual error, and divalent YbCl₂ by 0.4, in our tests against measurement.", "Its two gaps alone don't show whether spin–orbit coupling has inverted the bands.", "With spin–orbit coupling a gap in r²SCAN is usually too narrow, unless the bands are inverted, so it needn't be nearer the real one than the gap without."], "caution": "Some of these results are doubtful; see the notes after them.", "structure": {"cell": {"a": 5.454, "b": 5.694, "c": 9.54, "beta": 124.73}, "sites": [["Yb", "4e", 0.2306, 0.0621, 0.7486], ["Sc", "2a", 0, 0, 0], ["Ta", "2d", 0.5, 0, 0.5], ["O", "4e", 0.1495, 0.1949, 0.4461], ["O", "4e", 0.2509, 0.7084, 0.4409], ["O", "4e", 0.3645, 0.0367, 0.2566]], "relaxed_in": "r²SCAN", "before_relaxation": {"source": "a guess, made by putting other elements into another crystal's structure, and relaxing or resizing it with learned potentials", "space_group": "P2_1/c", "cell": {"a": 5.467, "b": 5.668, "c": 9.555, "beta": 124.86}, "sites": [["Yb", "4e", 0.2315, 0.0611, 0.7493], ["Sc", "2a", 0, 0, 0], ["Ta", "2d", 0.5, 0, 0.5], ["O", "4e", 0.1475, 0.195, 0.4435], ["O", "4e", 0.2477, 0.7083, 0.4385], ["O", "4e", 0.3691, 0.0375, 0.2572]]}}, "values": {"formation_energy_eV_per_atom": -3.483, "energy_above_hull_meV_per_atom": 13, "cohesive_energy_eV_per_atom": 6.79, "band_gap_eV": 0.41, "gap_is_direct": true, "least_direct_gap_eV": 0.41, "density_g_per_cm3": 9.11, "volume_Å3_per_atom": 12.17, "magnetic_order": "none", "formation_energy_with_spin_orbit_eV_per_atom": -3.476, "band_gap_with_spin_orbit_eV": 0.15, "least_direct_gap_with_spin_orbit_eV": 0.15, "dimensions_of_bonding": 3, "is_polar": false, "nearest_neighbours_Å": {"Ta–O": 2.01, "Sc–O": 2.1, "Yb–O": 2.31}, "neighbours": {"Yb": "8 O at 2.31 to 2.81 Å [1 more O at 3.27 Å]", "Sc": "6 O (2 at 2.10, 2 at 2.11 and 2 at 2.12 Å) [ScO₆ octahedron]", "Ta": "6 O at 2.01 Å [TaO₆ octahedron]", "O1": "1 Ta at 2.01 Å, 1 Sc at 2.10 Å and 3 Yb (1 at 2.35, 1 at 2.57 and 1 at 2.76 Å)", "O2": "1 Ta at 2.01 Å, 1 Sc at 2.12 Å and 3 Yb (1 at 2.35, 1 at 2.54 and 1 at 2.81 Å)", "O3": "1 Ta at 2.01 Å, 1 Sc at 2.11 Å and 2 Yb at 2.31 and 2.39 Å"}, "shortest_distances_of_other_pairs_Å": {"Yb–Sc": 3.17, "Yb–Ta": 3.18, "Yb–Yb": 3.81, "Sc–Ta": 3.92}, "lowest_mixture_of_other_formulas": [{"formula": "Yb3TaO6", "space_group": "R-3", "share_of_atoms": 0.625, "formation_energy_eV_per_atom": -3.46, "structure_is_by_analogy": true}, {"formula": "Sc2O3", "space_group": "Ia-3", "share_of_atoms": 0.25, "formation_energy_eV_per_atom": -3.857, "structure_is_from": "the Materials Project"}, {"formula": "YbTa2O6", "space_group": "Pnma", "share_of_atoms": 0.113, "formation_energy_eV_per_atom": -3.286, "structure_is_by_analogy": true}, {"formula": "Ta", "space_group": "P-42_1m", "share_of_atoms": 0.013, "formation_energy_eV_per_atom": -0.01, "lies_below_the_elements_reference": true, "structure_is_from": "the Materials Project"}], "energy_above_that_mixture_meV_per_atom": 13}, "notes_on_the_results": {"notes": ["DFT reaches this structure both by itself and after a learned potential has taken the relaxation's first steps. No distortion of lower symmetry was looked for, except any that an order of spins or orbitals brings, so the crystal may be unstable against one.", "With a gap as narrow as this crystal's, r²SCAN can put the wrong valley lowest, as it does in Ge.", "Through its 8 O, Yb shares faces with 1 Sc and 1 Ta, edges with 4 Yb, 2 Sc and 2 Ta, and corners with 6 Yb, 1 Sc and 1 Ta. Through its 6 O, Sc shares faces with 2 Yb, edges with 4 Yb, and corners with 2 Yb and 6 Ta. Through its 6 O, Ta shares faces with 2 Yb, edges with 4 Yb, and corners with 2 Yb and 6 Sc.", "The relaxed crystal is itself among the listed phases, one built by analogy with a form of Ca₂ScTaO₆.", "No moments survive from a start with parallel spins.", "The band gap is direct, at Γ. r²SCAN puts ytterbium's filled 4f states too high, so the real gap may be much wider than r²SCAN's."]}, "run_times": {"relaxation_and_ground_state": ["The learned potential PET-MAD, first guess at the structure, which DFT may not use (20 atoms): 11 s on 4 vCPUs (Intel Xeon).", "r²SCAN single point, 3 runs (20 atoms): from 33 s (60 k-points) to 37 s (36 k-points, spin-polarised) on 4 vCPUs (Intel Xeon), summing to 1.8 min.", "r²SCAN single point, 3 runs (20 atoms): from 8 s (192 k-points) to 24 s (160 k-points) on 16 vCPUs, summing to 50 s.", "r²SCAN relaxation, 2 runs (20 atoms): 9 s (72 k-points, 5 steps) and 9 s (36 k-points, 4 steps) on 16 vCPUs.", "r²SCAN single point with band energies, 2 runs (20 atoms, 96 k-points): 13 s (bands at 23 k-points) and 27 s (bands at 164 k-points) on 16 vCPUs (Intel Xeon).", "r²SCAN+SOC single point with band energies, 2 runs (20 atoms, 60 k-points): 34 s (with a search for the band edges over many further k-points) and 36 s (bands at 13 k-points) on 16 vCPUs (Intel Xeon).", "Together these used 55 vCPU-minutes."]}}